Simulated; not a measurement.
{"material": "amorphous B₂O₃ on InP", "family": "amorphous insulators on silicon, germanium and other cubic channels", "design": {"channel": "InP", "host": "B", "guest": null, "share": 0.3, "nitrogen": 0}, "what": "one periodic stack of amorphous B₂O₃ and InP(001), with two interfaces", "formula": "In48B72O120P40", "method": "A stack is periodic, with two abrupt interfaces on InP(001), and has no native oxide, interlayer, hydrogen or fixed charge. Both of the channel's faces end in In. The insulator has just enough extra anions to take the electrons of the faces' cut bonds. The insulator was melted and quenched between the faces by the learned potential PET-MAD, with every mass set to 25 u, under restraints that keep the channel whole, its back bonds free of anions, the anions apart and the film unpolarised. Then r²SCAN relaxed it for up to about eight steps at one k-point, with the channel's inner planes held, and lined up the two sides by the potentials at their atoms. The insulator's edges are medians over 6 cells of the glass alone, which PET-MAD quenched and r²SCAN relaxed. They are from PBE0 with 1/ε∞ of exact exchange, in one snapshot of PET-MAD's zero-point and 300 K vibrations. The channel's edges are HSE06's at r²SCAN's lattice, with the valence edge raised as spin–orbit coupling raises r²SCAN's. The code is our DFT code, but for the channel's lattice and spin–orbit shift and the glass's ε∞, which are VASP's.", "check_against_measurements": {"summary": "This method failed its check, against internal photoemission from one group on 12 channels and photoemission from seven groups on silicon. Between channels, a change in the insulator's conduction edge over the channel's valence edge was 0.68 eV off (root mean square), where 0.5 was allowed and predicting no change gives 0.70. A change of insulator was 0.69 eV off for electrons, against 0.64, and 0.87 for holes, against 0.92. Without silica, both were about twice as far off as predicting no change. Against internal photoemission, the conduction edges of insulators other than silica lay 0.5 eV too low on silicon, on average, and 0.5 eV too high on germanium. Barriers for holes were 0.7 eV too high on average, and Al₂O₃'s and HfO₂'s on silicon 0.9 to 2.3 eV too high. Nine of the alloy channels weren't compared, SiGe among them. The channel's gap, which the barrier for electrons subtracts, is unchecked, as are the density, the permittivity and the bonds.", "properties": {}}, "caveats": ["The potential feels no long-range field, and it sets where the ions near the interface end up, and so the interface's dipole. Melting eight pairs again in r²SCAN moved their mean barriers by up to 0.7 eV, and the standard errors leave that out.", "A stack has a gap if r²SCAN gives it over 0.3 eV at its one k-point. The others are averaged in, and the mean is unsound if they are the majority.", "By our own rule, a cell is partly crystallised if its cations' strongest Bragg peak is over half a perfect crystal's. Glassy ones have 0.15 to 0.4 of it, and some lie between.", "The hybrid's gaps of these glasses can miss those of real films by about 2 eV either way. Silica's is 9.9 eV against a measured 8.9 (Afanas'ev and Stesmans, 2000)."], "this_stack": {"electron_barrier_ev": 5.544, "hole_barrier_ev": 3.511, "r2scan_gap_at_one_k_point_ev": 1.812}, "mean_of_all_stacks": {"electron_barrier_ev": 5.051, "hole_barrier_ev": 4.004, "percent_with_a_gap": 100.0}, "partly_crystallised": false, "strongest_bragg_peak_of_the_cations": 0.117, "mean_atom_of_the_channel_faces": {"bonds_to_insulator_anions": 2.688, "bonds_to_insulator_cations": 0.0, "bonds_along_the_face": 0.0, "share_with_under_four_bonds": 0.062}, "largest_force_left_ev_angstrom": 0.112, "quench_ps": 14.1, "structure_from_learned_potential": {"lattice_angstrom": [[11.81, 0.0, 0.0], [0.0, 11.81, 0.0], [0.0, 0.0, 35.548]], "sites_fractional": [["In", 0.0224, 0.0141, 0.4045], ["In", 0.2701, 0.2544, 0.4162], ["In", 0.0043, 0.4972, 0.4196], ["In", 0.2899, 0.7259, 0.422], ["In", 0.4957, 0.9919, 0.4048], ["In", 0.7665, 0.2828, 0.4186], ["In", 0.501, 0.5046, 0.4201], ["In", 0.7554, 0.752, 0.4079], ["P", 0.1321, 0.3747, 0.3768], ["P", 0.3774, 0.1303, 0.3696], ["P", 0.1421, 0.865, 0.3758], ["P", 0.3822, 0.6169, 0.3705], ["P", 0.6317, 0.3866, 0.3746], ["P", 0.8687, 0.1321, 0.3759], ["P", 0.6313, 0.8721, 0.3679], ["P", 0.8928, 0.6236, 0.3738], ["In", 0.0033, 0.2532, 0.3332], ["In", 0.2486, 0.9988, 0.3314], ["In", 0.0084, 0.7556, 0.3324], ["In", 0.248, 0.498, 0.3318], ["In", 0.5091, 0.2591, 0.3322], ["In", 0.7546, 0.0056, 0.3307], ["In", 0.4995, 0.7475, 0.3302], ["In", 0.757, 0.5059, 0.3325], ["P", 0.125, 0.125, 0.2907], ["P", 0.375, 0.375, 0.2907], ["P", 0.125, 0.625, 0.2907], ["P", 0.375, 0.875, 0.2907], ["P", 0.625, 0.125, 0.2907], ["P", 0.875, 0.375, 0.2907], ["P", 0.625, 0.625, 0.2907], ["P", 0.875, 0.875, 0.2907], ["In", 0.0, 0.0, 0.2492], ["In", 0.25, 0.25, 0.2492], ["In", 0.0, 0.5, 0.2492], ["In", 0.25, 0.75, 0.2492], ["In", 0.5, 0.0, 0.2492], ["In", 0.75, 0.25, 0.2492], ["In", 0.5, 0.5, 0.2492], ["In", 0.75, 0.75, 0.2492], ["P", 0.125, 0.375, 0.2076], ["P", 0.375, 0.125, 0.2076], ["P", 0.125, 0.875, 0.2076], ["P", 0.375, 0.625, 0.2076], ["P", 0.625, 0.375, 0.2076], ["P", 0.875, 0.125, 0.2076], ["P", 0.625, 0.875, 0.2076], ["P", 0.875, 0.625, 0.2076], ["In", 0.0, 0.25, 0.1661], ["In", 0.25, 0.0, 0.1661], ["In", 0.0, 0.75, 0.1661], ["In", 0.25, 0.5, 0.1661], ["In", 0.5, 0.25, 0.1661], ["In", 0.75, 0.0, 0.1661], ["In", 0.5, 0.75, 0.1661], ["In", 0.75, 0.5, 0.1661], ["P", 0.125, 0.125, 0.1246], ["P", 0.375, 0.375, 0.1246], ["P", 0.125, 0.625, 0.1246], ["P", 0.375, 0.875, 0.1246], ["P", 0.625, 0.125, 0.1246], ["P", 0.875, 0.375, 0.1246], ["P", 0.625, 0.625, 0.1246], ["P", 0.875, 0.875, 0.1246], ["In", 0.9962, 0.0035, 0.0834], ["In", 0.2494, 0.2523, 0.0848], ["In", 0.9962, 0.5014, 0.0832], ["In", 0.2575, 0.7434, 0.0837], ["In", 0.5034, 0.9982, 0.084], ["In", 0.7543, 0.2487, 0.0817], ["In", 0.4978, 0.5091, 0.0813], ["In", 0.7493, 0.7484, 0.0829], ["P", 0.1216, 0.3724, 0.0439], ["P", 0.3854, 0.1363, 0.0449], ["P", 0.1281, 0.8741, 0.0451], ["P", 0.3852, 0.6419, 0.0376], ["P", 0.6401, 0.3904, 0.0418], ["P", 0.8758, 0.1212, 0.0391], ["P", 0.6162, 0.8658, 0.0427], ["P", 0.8745, 0.6255, 0.0395], ["In", 0.0177, 0.2354, 0.0009], ["In", 0.261, 0.9996, 0.011], ["In", 0.0088, 0.7501, 0.0034], ["In", 0.2488, 0.5056, 0.0087], ["In", 0.5061, 0.2731, 0.0055], ["In", 0.7398, 0.987, 0.0016], ["In", 0.5143, 0.779, 0.9832], ["In", 0.745, 0.5162, 0.9934], ["O", 0.939, 0.4387, 0.903], ["O", 0.3714, 0.9165, 0.9709], ["B", 0.845, 0.1221, 0.6904], ["B", 0.1325, 0.9162, 0.8713], ["O", 0.5753, 0.2546, 0.6983], ["O", 0.3199, 0.9145, 0.5628], ["O", 0.1649, 0.6088, 0.7914], ["O", 0.0972, 0.0974, 0.502], ["B", 0.3598, 0.5948, 0.4931], ["B", 0.3523, 0.1243, 0.4865], ["B", 0.6725, 0.3044, 0.8738], ["O", 0.9456, 0.0122, 0.9302], ["O", 0.0864, 0.4685, 0.9485], ["B", 0.9729, 0.9549, 0.698], ["B", 0.4262, 0.6596, 0.8977], ["O", 0.817, 0.5304, 0.8143], ["B", 0.4277, 0.3341, 0.5727], ["B", 0.3846, 0.9258, 0.4656], ["B", 0.891, 0.4823, 0.6092], ["B", 0.8404, 0.5002, 0.9085], ["B", 0.2083, 0.7458, 0.4984], ["B", 0.8221, 0.3974, 0.5477], ["O", 0.6051, 0.0259, 0.4476], ["O", 0.2394, 0.8138, 0.6531], ["O", 0.6365, 0.127, 0.9863], ["O", 0.3349, 0.562, 0.6038], ["O", 0.8888, 0.8934, 0.9814], ["B", 0.0847, 0.0068, 0.6009], ["B", 0.4877, 0.9719, 0.6667], ["B", 0.3357, 0.5041, 0.8651], ["O", 0.5579, 0.2581, 0.9478], ["O", 0.3735, 0.9081, 0.7604], ["B", 0.9632, 0.4877, 0.7247], ["B", 0.781, 0.8877, 0.5835], ["B", 0.6896, 0.2592, 0.6968], ["B", 0.1467, 0.4599, 0.6972], ["O", 0.8833, 0.0174, 0.7036], ["O", 0.8352, 0.7975, 0.4561], ["O", 0.4363, 0.3351, 0.4373], ["B", 0.0791, 0.6853, 0.7956], ["O", 0.3803, 0.5939, 0.4552], ["O", 0.405, 0.1603, 0.7139], ["B", 0.1475, 0.141, 0.4715], ["O", 0.1139, 0.1299, 0.435], ["O", 0.0009, 0.1616, 0.8907], ["B", 0.5284, 0.5498, 0.8508], ["B", 0.0172, 0.2403, 0.8623], ["O", 0.5303, 0.0792, 0.6699], ["O", 0.4605, 0.6505, 0.9404], ["B", 0.605, 0.9557, 0.9251], ["B", 0.8237, 0.735, 0.4876], ["B", 0.6221, 0.3671, 0.5562], ["O", 0.3289, 0.7824, 0.7099], ["O", 0.379, 0.9684, 0.9049], ["B", 0.0987, 0.5829, 0.9476], ["B", 0.4962, 0.2571, 0.4579], ["B", 0.8994, 0.5621, 0.7906], ["O", 0.7687, 0.261, 0.8929], ["B", 0.1414, 0.814, 0.6333], ["O", 0.5927, 0.5157, 0.4795], ["O", 0.6477, 0.6275, 0.4309], ["O", 0.6335, 0.726, 0.6272], ["O", 0.3189, 0.5032, 0.7681], ["O", 0.8246, 0.9746, 0.5621], ["O", 0.119, 0.2844, 0.8546], ["O", 0.107, 0.504, 0.4654], ["B", 0.9938, 0.4044, 0.9355], ["B", 0.9384, 0.1284, 0.6292], ["O", 0.3328, 0.5841, 0.8924], ["B", 0.3486, 0.9641, 0.5295], ["B", 0.3567, 0.9911, 0.9409], ["B", 0.7376, 0.5271, 0.8421], ["O", 0.9004, 0.7436, 0.516], ["O", 0.8297, 0.4168, 0.6335], ["O", 0.3544, 0.3084, 0.7555], ["B", 0.3151, 0.8502, 0.6788], ["O", 0.0377, 0.0704, 0.6296], ["B", 0.2979, 0.3898, 0.7759], ["O", 0.1547, 0.2301, 0.5503], ["B", 0.3317, 0.3382, 0.9478], ["O", 0.2754, 0.6548, 0.5087], ["O", 0.1868, 0.9607, 0.7719], ["O", 0.0303, 0.8256, 0.944], ["O", 0.7065, 0.1067, 0.4972], ["O", 0.2291, 0.2776, 0.9469], ["O", 0.7505, 0.1623, 0.7064], ["B", 0.0074, 0.6634, 0.609], ["B", 0.36, 0.195, 0.7474], ["B", 0.4434, 0.8718, 0.8963], ["B", 0.8304, 0.4086, 0.6718], ["O", 0.7056, 0.9109, 0.6118], ["B", 0.6065, 0.1503, 0.9501], ["O", 0.8891, 0.4597, 0.5714], ["O", 0.954, 0.5697, 0.6229], ["B", 0.9029, 0.7394, 0.5542], ["O", 0.2101, 0.4213, 0.6735], ["B", 0.5408, 0.5117, 0.5152], ["O", 0.6126, 0.2302, 0.4522], ["B", 0.6366, 0.1153, 0.4669], ["O", 0.5266, 0.6323, 0.8773], ["B", 0.1165, 0.1272, 0.5395], ["O", 0.8474, 0.2287, 0.4728], ["B", 0.8527, 0.0857, 0.5651], ["O", 0.875, 0.4019, 0.4437], ["O", 0.121, 0.0016, 0.8973], ["O", 0.3216, 0.1002, 0.9497], ["B", 0.633, 0.842, 0.6316], ["O", 0.4465, 0.7291, 0.6044], ["O", 0.3334, 0.0755, 0.5226], ["O", 0.1457, 0.1198, 0.9793], ["O", 0.6266, 0.5291, 0.8315], ["O", 0.0206, 0.3328, 0.4879], ["O", 0.9209, 0.2688, 0.8427], ["B", 0.4291, 0.5008, 0.6134], ["O", 0.5736, 0.3417, 0.8859], ["O", 0.3615, 0.3821, 0.9829], ["B", 0.5215, 0.3565, 0.9214], ["O", 0.6384, 0.9017, 0.9574], ["O", 0.8225, 0.5409, 0.9441], ["B", 0.8069, 0.1614, 0.5017], ["O", 0.525, 0.5556, 0.6264], ["O", 0.9008, 0.1764, 0.6623], ["O", 0.3769, 0.9473, 0.6736], ["O", 0.0712, 0.6474, 0.9171], ["O", 0.5584, 0.4609, 0.9415], ["B", 0.2978, 0.9951, 0.7668], ["O", 0.8712, 0.1382, 0.5988], ["O", 0.2396, 0.439, 0.8616], ["B", 0.024, 0.0604, 0.9054], ["O", 0.5587, 0.8879, 0.8976], ["O", 0.1812, 0.819, 0.527], ["B", 0.0699, 0.7611, 0.9132], ["O", 0.6087, 0.0727, 0.9213], ["B", 0.902, 0.3459, 0.4808], ["O", 0.6029, 0.4788, 0.545], ["O", 0.9195, 0.4515, 0.6917], ["O", 0.7302, 0.3349, 0.5615], ["O", 0.8677, 0.151, 0.5337], ["O", 0.7418, 0.3579, 0.6892], ["B", 0.151, 0.8968, 0.8013], ["O", 0.3569, 0.0353, 0.4568], ["O", 0.1017, 0.8072, 0.8803], ["O", 0.9711, 0.6479, 0.8004], ["O", 0.0936, 0.7995, 0.7965], ["O", 0.3999, 0.3453, 0.9181], ["B", 0.5024, 0.1654, 0.6941], ["O", 0.3218, 0.1084, 0.7702], ["O", 0.4104, 0.8579, 0.4352], ["O", 0.7371, 0.6536, 0.4922], ["O", 0.1798, 0.771, 0.4625], ["O", 0.7669, 0.523, 0.8798], ["O", 0.4294, 0.4907, 0.8422], ["O", 0.3322, 0.3177, 0.5527], ["B", 0.5404, 0.5695, 0.9517], ["O", 0.4324, 0.3878, 0.6068], ["O", 0.1388, 0.6324, 0.9802], ["B", 0.1931, 0.3615, 0.8383], ["B", 0.6653, 0.6031, 0.4679], ["O", 0.392, 0.8913, 0.5018], ["O", 0.9017, 0.5127, 0.7554], ["O", 0.1178, 0.9002, 0.608], ["O", 0.2525, 0.1988, 0.4742], ["O", 0.3296, 0.7086, 0.771], ["O", 0.2187, 0.3518, 0.8013], ["B", 0.2284, 0.1672, 0.9569], ["O", 0.6059, 0.6172, 0.9803], ["O", 0.814, 0.7803, 0.5758], ["O", 0.4311, 0.5406, 0.5185], ["B", 0.9521, 0.9156, 0.9506], ["O", 0.0744, 0.7197, 0.6338], ["B", 0.3433, 0.7997, 0.7474], ["O", 0.7171, 0.3063, 0.837], ["B", 0.3458, 0.675, 0.5967], ["B", 0.2246, 0.3171, 0.5389], ["B", 0.5353, 0.6693, 0.6201], ["O", 0.9943, 0.6965, 0.5721], ["O", 0.0883, 0.0451, 0.5648], ["B", 0.2509, 0.8212, 0.5582], ["O", 0.3885, 0.7752, 0.892], ["B", 0.2721, 0.607, 0.776], ["O", 0.9588, 0.3143, 0.955], ["O", 0.0523, 0.8898, 0.6944], ["B", 0.8148, 0.2741, 0.8564], ["O", 0.1693, 0.9426, 0.8366], ["O", 0.5311, 0.2962, 0.5588], ["B", 0.1028, 0.4149, 0.4898], ["O", 0.2569, 0.7292, 0.5809], ["O", 0.0815, 0.4972, 0.7249], ["O", 0.1922, 0.402, 0.515], ["O", 0.4522, 0.1911, 0.4849], ["O", 0.8414, 0.4, 0.5103], ["O", 0.559, 0.8858, 0.6568]]}, "structure_after_r2scan": {"lattice_angstrom": [[11.81, 0.0, 0.0], [0.0, 11.81, 0.0], [0.0, 0.0, 35.548]], "sites_fractional": [["In", 0.0138, 0.0098, 0.4067], ["In", 0.2569, 0.2486, 0.4184], ["In", 0.9925, 0.4958, 0.4204], ["In", 0.2714, 0.7232, 0.4206], ["In", 0.4833, 0.9862, 0.4067], ["In", 0.7526, 0.2784, 0.4186], ["In", 0.4842, 0.5027, 0.4224], ["In", 0.7417, 0.7422, 0.41], ["P", 0.1252, 0.3733, 0.378], ["P", 0.3705, 0.1296, 0.3712], ["P", 0.1357, 0.8663, 0.3754], ["P", 0.3756, 0.6153, 0.3708], ["P", 0.6208, 0.3866, 0.3757], ["P", 0.8623, 0.129, 0.3766], ["P", 0.6232, 0.8694, 0.3696], ["P", 0.8846, 0.6239, 0.3744], ["In", 0.9998, 0.2497, 0.334], ["In", 0.2467, 0.9981, 0.3317], ["In", 0.0041, 0.7535, 0.3326], ["In", 0.2441, 0.4938, 0.3323], ["In", 0.5048, 0.2553, 0.3331], ["In", 0.7495, 0.0006, 0.3317], ["In", 0.496, 0.7443, 0.3306], ["In", 0.7516, 0.5017, 0.3334], ["P", 0.125, 0.125, 0.2907], ["P", 0.375, 0.375, 0.2907], ["P", 0.125, 0.625, 0.2907], ["P", 0.375, 0.875, 0.2907], ["P", 0.625, 0.125, 0.2907], ["P", 0.875, 0.375, 0.2907], ["P", 0.625, 0.625, 0.2907], ["P", 0.875, 0.875, 0.2907], ["In", 0.0, 0.0, 0.2492], ["In", 0.25, 0.25, 0.2492], ["In", 0.0, 0.5, 0.2492], ["In", 0.25, 0.75, 0.2492], ["In", 0.5, 0.0, 0.2492], ["In", 0.75, 0.25, 0.2492], ["In", 0.5, 0.5, 0.2492], ["In", 0.75, 0.75, 0.2492], ["P", 0.125, 0.375, 0.2076], ["P", 0.375, 0.125, 0.2076], ["P", 0.125, 0.875, 0.2076], ["P", 0.375, 0.625, 0.2076], ["P", 0.625, 0.375, 0.2076], ["P", 0.875, 0.125, 0.2076], ["P", 0.625, 0.875, 0.2076], ["P", 0.875, 0.625, 0.2076], ["In", 0.0, 0.25, 0.1661], ["In", 0.25, 0.0, 0.1661], ["In", 0.0, 0.75, 0.1661], ["In", 0.25, 0.5, 0.1661], ["In", 0.5, 0.25, 0.1661], ["In", 0.75, 0.0, 0.1661], ["In", 0.5, 0.75, 0.1661], ["In", 0.75, 0.5, 0.1661], ["P", 0.125, 0.125, 0.1246], ["P", 0.375, 0.375, 0.1246], ["P", 0.125, 0.625, 0.1246], ["P", 0.375, 0.875, 0.1246], ["P", 0.625, 0.125, 0.1246], ["P", 0.875, 0.375, 0.1246], ["P", 0.625, 0.625, 0.1246], ["P", 0.875, 0.875, 0.1246], ["In", 0.9954, 0.0032, 0.083], ["In", 0.2486, 0.2525, 0.0844], ["In", 0.9964, 0.5007, 0.0834], ["In", 0.2557, 0.745, 0.0834], ["In", 0.5018, 0.9991, 0.0838], ["In", 0.7539, 0.2474, 0.0818], ["In", 0.4973, 0.5089, 0.081], ["In", 0.7495, 0.748, 0.0827], ["P", 0.1198, 0.3722, 0.0434], ["P", 0.3814, 0.1342, 0.0437], ["P", 0.1232, 0.8703, 0.0439], ["P", 0.3823, 0.6419, 0.0371], ["P", 0.6377, 0.3871, 0.0416], ["P", 0.8707, 0.1177, 0.0388], ["P", 0.6111, 0.8617, 0.0433], ["P", 0.8715, 0.6207, 0.0394], ["In", 0.0112, 0.2358, 0.0012], ["In", 0.255, 0.9977, 0.0101], ["In", 0.0045, 0.7434, 0.0024], ["In", 0.2447, 0.5068, 0.0076], ["In", 0.5033, 0.2705, 0.0048], ["In", 0.7325, 0.9822, 0.0015], ["In", 0.5082, 0.7716, 0.984], ["In", 0.7406, 0.5119, 0.9931], ["O", 0.9164, 0.4271, 0.9032], ["O", 0.3643, 0.9163, 0.9699], ["B", 0.8056, 0.1465, 0.6984], ["B", 0.0736, 0.9045, 0.8653], ["O", 0.523, 0.246, 0.7123], ["O", 0.242, 0.9133, 0.5584], ["O", 0.082, 0.6277, 0.7833], ["O", 0.0759, 0.1008, 0.5047], ["B", 0.3315, 0.6001, 0.4933], ["B", 0.3365, 0.1254, 0.4895], ["B", 0.6548, 0.2946, 0.8725], ["O", 0.9209, 0.0007, 0.9312], ["O", 0.0684, 0.4609, 0.9473], ["B", 0.9215, 0.9713, 0.7036], ["B", 0.4112, 0.651, 0.8989], ["O", 0.8044, 0.533, 0.8187], ["B", 0.3961, 0.3379, 0.5764], ["B", 0.3524, 0.9275, 0.4657], ["B", 0.8303, 0.4943, 0.609], ["B", 0.8219, 0.4943, 0.9086], ["B", 0.1644, 0.736, 0.4936], ["B", 0.7902, 0.4076, 0.545], ["O", 0.5882, 0.0155, 0.4506], ["O", 0.174, 0.8525, 0.6507], ["O", 0.6305, 0.1219, 0.9854], ["O", 0.2737, 0.565, 0.6015], ["O", 0.8792, 0.8817, 0.9831], ["B", 0.0222, 0.0157, 0.6027], ["B", 0.4157, 0.9863, 0.6691], ["B", 0.3192, 0.4958, 0.8667], ["O", 0.5476, 0.2507, 0.9471], ["O", 0.2773, 0.93, 0.7646], ["B", 0.8856, 0.463, 0.7228], ["B", 0.7216, 0.9178, 0.5877], ["B", 0.6327, 0.2631, 0.7024], ["B", 0.0764, 0.4558, 0.6969], ["O", 0.8584, 0.0545, 0.7157], ["O", 0.8106, 0.7977, 0.4585], ["O", 0.4213, 0.332, 0.4388], ["B", 0.9941, 0.7029, 0.7814], ["O", 0.3571, 0.5939, 0.4557], ["O", 0.3362, 0.1776, 0.716], ["B", 0.1303, 0.1435, 0.4746], ["O", 0.1008, 0.1279, 0.4377], ["O", 0.979, 0.1543, 0.8943], ["B", 0.5092, 0.5431, 0.8504], ["B", 0.9947, 0.2312, 0.8653], ["O", 0.4697, 0.0863, 0.6767], ["O", 0.4525, 0.6437, 0.9409], ["B", 0.5899, 0.9461, 0.926], ["B", 0.7865, 0.7501, 0.4921], ["B", 0.5902, 0.3714, 0.5585], ["O", 0.2223, 0.8082, 0.7135], ["O", 0.3606, 0.9604, 0.9035], ["B", 0.0859, 0.5743, 0.9454], ["B", 0.4803, 0.253, 0.4594], ["B", 0.8385, 0.5586, 0.7835], ["O", 0.747, 0.243, 0.8914], ["B", 0.0738, 0.826, 0.6337], ["O", 0.5664, 0.5196, 0.4839], ["O", 0.6317, 0.6199, 0.4337], ["O", 0.5612, 0.7523, 0.6209], ["O", 0.2472, 0.523, 0.7706], ["O", 0.7703, 0.0032, 0.5672], ["O", 0.094, 0.2841, 0.8615], ["O", 0.0866, 0.5057, 0.4678], ["B", 0.9731, 0.3989, 0.936], ["B", 0.8864, 0.1449, 0.6327], ["O", 0.3197, 0.5723, 0.8952], ["B", 0.2959, 0.9603, 0.5286], ["B", 0.3439, 0.9876, 0.9394], ["B", 0.7172, 0.5201, 0.8433], ["O", 0.8423, 0.7824, 0.5233], ["O", 0.756, 0.4304, 0.6297], ["O", 0.2752, 0.3306, 0.7538], ["B", 0.2348, 0.874, 0.6819], ["O", 0.9811, 0.0795, 0.6326], ["B", 0.2252, 0.4094, 0.7768], ["O", 0.1276, 0.2334, 0.5534], ["B", 0.3219, 0.3346, 0.949], ["O", 0.2429, 0.6583, 0.5069], ["O", 0.0902, 0.9933, 0.7671], ["O", 0.0078, 0.8118, 0.9412], ["O", 0.6873, 0.1071, 0.4985], ["O", 0.2183, 0.2758, 0.9494], ["O", 0.7142, 0.189, 0.7161], ["B", 0.949, 0.6693, 0.613], ["B", 0.2815, 0.2161, 0.7473], ["B", 0.4245, 0.8623, 0.897], ["B", 0.7523, 0.4046, 0.667], ["O", 0.6323, 0.9403, 0.6112], ["B", 0.5956, 0.1425, 0.9495], ["O", 0.841, 0.4762, 0.5711], ["O", 0.894, 0.5754, 0.6265], ["B", 0.846, 0.7659, 0.5612], ["O", 0.1484, 0.4418, 0.6729], ["B", 0.5098, 0.5196, 0.519], ["O", 0.5931, 0.2201, 0.451], ["B", 0.6189, 0.1092, 0.4678], ["O", 0.5092, 0.6255, 0.8768], ["B", 0.0821, 0.134, 0.5425], ["O", 0.8243, 0.233, 0.4739], ["B", 0.8103, 0.1103, 0.5683], ["O", 0.8603, 0.4005, 0.4425], ["O", 0.0853, 0.9832, 0.8936], ["O", 0.3074, 0.0967, 0.9477], ["B", 0.5555, 0.867, 0.6271], ["O", 0.3756, 0.7379, 0.5973], ["O", 0.3123, 0.0731, 0.5246], ["O", 0.1346, 0.1155, 0.9793], ["O", 0.6078, 0.5216, 0.8311], ["O", 0.0018, 0.331, 0.4878], ["O", 0.9021, 0.2512, 0.8428], ["B", 0.372, 0.5125, 0.6125], ["O", 0.5583, 0.3364, 0.8851], ["O", 0.3547, 0.3796, 0.9836], ["B", 0.5097, 0.35, 0.921], ["O", 0.6301, 0.8944, 0.9578], ["O", 0.8126, 0.5443, 0.9433], ["B", 0.7835, 0.1681, 0.5033], ["O", 0.463, 0.5765, 0.6248], ["O", 0.8439, 0.1897, 0.6655], ["O", 0.3105, 0.9624, 0.6824], ["O", 0.0576, 0.6368, 0.9145], ["O", 0.5487, 0.4532, 0.9415], ["B", 0.2042, 0.0214, 0.766], ["O", 0.827, 0.1673, 0.6011], ["O", 0.2244, 0.4298, 0.8641], ["B", 0.9966, 0.0485, 0.9055], ["O", 0.5399, 0.8757, 0.9], ["O", 0.118, 0.8045, 0.5206], ["B", 0.0423, 0.7488, 0.9094], ["O", 0.5906, 0.0628, 0.9214], ["B", 0.8835, 0.3486, 0.4805], ["O", 0.5637, 0.484, 0.55], ["O", 0.8426, 0.4307, 0.6895], ["O", 0.6988, 0.3383, 0.5547], ["O", 0.8412, 0.1656, 0.5359], ["O", 0.6576, 0.3524, 0.6801], ["B", 0.0571, 0.9133, 0.7927], ["O", 0.3438, 0.0406, 0.4584], ["O", 0.0541, 0.7933, 0.8746], ["O", 0.8876, 0.6624, 0.7777], ["O", 0.0062, 0.8174, 0.7821], ["O", 0.3881, 0.3384, 0.9188], ["B", 0.4419, 0.1711, 0.7017], ["O", 0.2317, 0.1337, 0.7692], ["O", 0.3833, 0.8602, 0.4357], ["O", 0.7044, 0.6633, 0.4963], ["O", 0.1422, 0.7536, 0.4566], ["O", 0.7425, 0.5106, 0.8812], ["O", 0.4098, 0.4847, 0.8423], ["O", 0.3087, 0.3145, 0.5533], ["B", 0.5319, 0.5622, 0.9518], ["O", 0.3852, 0.3988, 0.6088], ["O", 0.1308, 0.625, 0.9773], ["B", 0.158, 0.3637, 0.8424], ["B", 0.6405, 0.605, 0.4717], ["O", 0.3337, 0.8857, 0.5005], ["O", 0.8228, 0.4858, 0.7538], ["O", 0.0337, 0.9029, 0.6076], ["O", 0.2353, 0.2011, 0.4773], ["O", 0.2547, 0.7274, 0.7725], ["O", 0.1536, 0.3704, 0.8044], ["B", 0.2167, 0.1637, 0.9568], ["O", 0.5983, 0.6093, 0.9804], ["O", 0.765, 0.8121, 0.5846], ["O", 0.4014, 0.5538, 0.5206], ["B", 0.9331, 0.9023, 0.9504], ["O", 0.0224, 0.7226, 0.6368], ["B", 0.2518, 0.8225, 0.7503], ["O", 0.7007, 0.2988, 0.8359], ["B", 0.2768, 0.6777, 0.5927], ["B", 0.1993, 0.3177, 0.5414], ["B", 0.4668, 0.6884, 0.6151], ["O", 0.9302, 0.7047, 0.5767], ["O", 0.0379, 0.0593, 0.5677], ["B", 0.1794, 0.8155, 0.5534], ["O", 0.3696, 0.7651, 0.8934], ["B", 0.1956, 0.6264, 0.7752], ["O", 0.9348, 0.3146, 0.958], ["O", 0.9748, 0.8891, 0.6929], ["B", 0.795, 0.2591, 0.8554], ["O", 0.0772, 0.9419, 0.8297], ["O", 0.5039, 0.2999, 0.5667], ["B", 0.0817, 0.4153, 0.4917], ["O", 0.1828, 0.7285, 0.5785], ["O", 0.0037, 0.4693, 0.7247], ["O", 0.1676, 0.4039, 0.5178], ["O", 0.4367, 0.1929, 0.4881], ["O", 0.8277, 0.4111, 0.5092], ["O", 0.4701, 0.9034, 0.6495]]}, "definitions": "The barrier for holes is the channel's valence edge less the insulator's, and that for electrons is the insulator's conduction edge less the channel's. By our own rule, the glass's valence edge passes over one filled level for every 20 anions, which in oxides usually puts it 0.2 to 0.7 eV under the highest, and with nitrogen can put it further. Its conduction edge passes over up to as many empty levels that are spread over fewer than ten atoms.", "run_times": ["r²SCAN and HSE06 on the channel's crystal in our DFT code (8 atoms): 28 s on 16 vCPUs (AMD EPYC).", "melt, quench and vibrations of the glass with PET-MAD, 6 runs (130 atoms): 1,594 to 1,760 s each on 4 vCPUs (Intel Xeon).", "r²SCAN relaxation of the glass in our DFT code, 6 runs (130 atoms): 505 to 1,236 s each on 16 vCPUs (AMD EPYC, Intel Xeon).", "levels of the glass in our DFT code, once with HSE06 and twice with dielectric-dependent PBE0, 6 runs (130 atoms): 222 to 370 s each on 16 vCPUs (AMD EPYC, Intel Xeon).", "melt and quench of the insulator on the channel with PET-MAD, 10 runs (280 atoms): 940 to 2,915 s each on 16 vCPUs (AMD EPYC, Intel Xeon).", "r²SCAN relaxation of the stack in our DFT code, 10 runs (280 atoms): 222 to 887 s each on 16 vCPUs (AMD EPYC, Intel Xeon)."]}